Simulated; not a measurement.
{"formula": "CsAu(SeO4)2", "space_group": "C2/m", "property": "spin–orbit splittings at the band edges", "method": {"name": "r²SCAN with spin–orbit coupling", "program": "dft", "known_error": "In our tests on 11 semiconductors with no atom heavier than tellurium, r²SCAN's split-off energies were typically 5% under the measured ones (in Carrier and Wei, arXiv:cond-mat/0403409), while its gaps are usually too narrow, and its spin splittings have had only one test against measurement (Sakano et al., arXiv:1205.3005)."}, "notes": ["The bands, and so the gap, were made self-consistent with spin–orbit coupling, with no atom moved.", "The crystal has an inversion, which with time reversal keeps every level twofold, so no band's spins are split.", "Coordinates of k are in the reciprocal axes of the conventional cell.", "The remaining notes are on the crystal's structure and ground state.", "In our tests on compounds of Rh, Ir, Pd, Pt or Au with oxygen or a halogen, the gap in r²SCAN was typically 30 to 50% narrower than HSE06's, which may itself be too wide."], "structure": {"cell": {"a": 10.831, "b": 5.298, "c": 7.909, "beta": 115.32}, "sites": [["Cs", "2a", 0, 0, 0], ["Au", "2d", 0, 0.5, 0.5], ["Se", "4i", 0.1949, 0, 0.6446], ["O", "4i", 0.1758, 0, 0.4314], ["O", "4i", 0.3467, 0, 0.8111], ["O", "8j", 0.1124, 0.2482, 0.6918]], "relaxed_in": "r²SCAN", "starting_structure": "a calculated one, made by putting other elements into a structure from the Materials Project or the Crystallography Open Database and relaxing it with the learned potential PET-OMat"}, "values": {"r²SCAN_gap_without_the_coupling_eV": 1.89, "r²SCAN_gap_with_the_coupling_eV": 1.94, "valence_top_at": "zone-boundary point k = (0.5, 0.5, 0)", "conduction_bottom_at": "near k = (0.08, 0.5, −0.44)", "valence_spin_splitting_meV": 0, "valence_spin_splitting_coefficient_α_eV_Å": 0, "conduction_spin_splitting_meV": 0, "conduction_spin_splitting_coefficient_α_eV_Å": 0}, "ground_state": {"method": "r²SCAN", "program": "dft", "energy_above_hull_meV_per_atom": 0, "magnetic_order": "none"}, "notes_on_the_results": {"notes": ["Without the coupling, neither edge is a threefold level that lies clear of the other bands, so no split-off energy is given."]}, "run_times": {"this_property": ["r²SCAN+SOC single point with band energies (12 atoms, 60 k-points, with a search for the band edges over many further k-points): 21 s on 16 vCPUs (AMD EPYC)."]}}